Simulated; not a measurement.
{"formula": "Sn2As2Se5", "space_group": "P-3m1", "property": "one free layer's structure and bands, and the energy to peel it off the crystal", "method": {"name": "r²SCAN+rVV10, with HSE06 for the gap that is marked so", "program": "dft", "known_error": "In our tests its exfoliation energies lay within the wide scatter of measurements for three crystals and 35% under the one measurement for a fourth, the gaps of 11 monolayers were on average a fifth narrower than tunnelling spectra give on a substrate (which itself narrows them), and the ionisation energies of three dichalcogenides were within 0.15 eV of the usual values on a substrate, so that with the narrow gaps their affinities came out 0.4 to 0.6 eV too large, while wide-gap BN's ionisation energy was 1.5 eV too small. Those tests were all without HSE06."}, "notes": ["The layer's other figures leave out spin–orbit coupling.", "The shortest contact between the crystal's layers is Se–Se.", "The layer was relaxed with about 14 Å of vacuum between its images, keeping its symmetry, and wasn't tested for distortions or unstable vibrations. Its cell is converged to about 0.3% by its stress, with any steps made between relaxations in fixed cells.", "The space group and the ground state are the bulk crystal's, as are the sizes of the errors in the later notes, though their warnings about the method hold for the layer too."], "caution": "Some of these results are doubtful; see the notes after them.", "structure": {"free_layer": {"layer_group_in_its_standard_setting": "p-3m1", "cell": {"a": 3.944, "b": 3.944, "gamma": 120.0}, "columns": ["element", "x", "y", "height_Å"], "atoms": [["Sn", 0.3333, 0.6667, -1.877], ["Sn", 0.6667, 0.3333, 1.877], ["As", 0.0, 0.0, -5.429], ["As", 0.0, 0.0, 5.429], ["Se", 0.3333, 0.6667, -6.768], ["Se", 0.6667, 0.3333, -3.688], ["Se", 0.0, 0.0, 0.0], ["Se", 0.3333, 0.6667, 3.688], ["Se", 0.6667, 0.3333, 6.768]], "relaxed_in": "r²SCAN+rVV10"}, "bulk_crystal": {"cell": {"a": 3.957, "c": 16.295}, "sites": [["Sn", "2d", "1/3", "2/3", 0.115], ["As", "2c", 0, 0, 0.3322], ["Se", "1a", 0, 0, 0], ["Se", "2d", "1/3", "2/3", 0.4144], ["Se", "2d", "1/3", "2/3", 0.7742]], "relaxed_in": "r²SCAN+rVV10", "starting_structure": "a guess, made by putting other elements into a structure that a learned potential had relaxed, and scaling its cell"}}, "values": {"exfoliation_energy_meV_per_Å2": 20.5, "exfoliation_energy_meV_per_atom": 31, "layer_band_gap_eV": 0.3, "layer_gap_is_direct": false, "layer_least_direct_gap_eV": 0.46, "layer_valence_top_at": "a point 0.2 of the way from Γ to K", "layer_conduction_bottom_at": "Γ", "layer_band_gap_hse06_eV": 0.37, "layer_band_gap_with_spin_orbit_eV": 0.26, "layer_ionisation_energy_eV": 5.04, "layer_electron_affinity_eV": 4.74, "layer_magnetic_order": "none", "layer_thickness_between_outermost_nuclei_Å": 13.54, "layer_strain_when_freed_percent": -0.3, "layer_spacing_in_the_crystal_Å": 16.29, "shortest_contact_between_layers_Å": 3.61}, "ground_state": {"method": "r²SCAN+rVV10", "program": "dft", "energy_above_hull_meV_per_atom": 101, "magnetic_order": "none"}, "notes_on_the_results": {"notes": ["Where the edges lie is less sure than the gap, since other valleys may come close.", "In HSE06, by the DFT code, at the same positions and without spin–orbit coupling, the layer's gap is 0.37 eV, indirect by 0.23 eV. The crystal's gap in HSE06 is 0.32 eV.", "In the DFT code's r²SCAN+rVV10, the layer's gap is 0.26 eV with spin–orbit coupling and 0.30 eV without.", "The remaining notes are on the crystal's structure and ground state.", "In r²SCAN+rVV10, a gap as narrow as this crystal's is often half the real one, or less."]}, "run_times": {"this_property": ["r²SCAN+rVV10 single point, 7 runs (9 atoms): from 9 s (64 k-points, cell with vacuum) to 16 s (192 k-points) on 4 vCPUs (AMD EPYC), summing to 84 s.", "r²SCAN+rVV10 single point (9 atoms, 192 k-points): 18 s on 16 vCPUs (AMD EPYC).", "r²SCAN+rVV10 relaxation in a fixed cell, 3 runs (9 atoms, 64 k-points, cell with vacuum): from 8 s (4 steps) to 14 s (5 steps) on 16 vCPUs (AMD EPYC), summing to 33 s.", "r²SCAN+rVV10 single point with band energies, 6 runs (9 atoms, 64 k-points, cell with vacuum): from 8 s (bands at 43 k-points) to 12 s (bands at 53 k-points) on 16 vCPUs (AMD EPYC), summing to 56 s.", "r²SCAN+rVV10 single point with band energies, 2 runs (9 atoms, 64 k-points, bands at 31 k-points, cell with vacuum): 17 to 20 s each on 4 vCPUs (AMD EPYC).", "HSE06 single point with band energies, 8 runs (9 atoms): from 44 s (98 k-points, bands at 4 k-points) to 86 s (98 k-points, bands at 21 k-points) on 16 vCPUs (AMD EPYC), summing to 7.5 min.", "r²SCAN+rVV10+SOC single point with band energies (9 atoms, 49 k-points, bands at 11 k-points, cell with vacuum): 11 s on 16 vCPUs (AMD EPYC).", "Together these used 2.6 vCPU-hours."]}}